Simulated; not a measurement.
{"formula": "Rb3Y3PuS8", "space_group": "R-3m", "property": "magnetic ground state among collinear orders", "method": {"name": "r²SCAN+rVV10", "program": "dft", "known_error": "On compounds of Ce, Yb and the actinides in our tests, it told rightly whether a magnet has a net moment or is an antiferromagnet in 29 of 41, and gave moments to 30 of 43 that have no magnetic order."}, "notes": ["The moments are spins alone, and a site's is that within a sphere whose radius is about 0.4 of its atom's shortest bond.", "A label such as S2 counts that element's sites, in the structure's order.", "The values with spin–orbit coupling rest on a further run, with no atom moved and the spins started along c. All the others leave it out. A small change in an actinide's spin doesn't show that the coupling matters little.", "A partly filled 5f shell has several states in r²SCAN, and a calculation can end in one that is up to 0.1 eV per atom above the lowest, with another gap and another ranking of the magnetic orders.", "The moments on plutonium are the spins alone, without the orbital moment, which opposes the spin and is usually as large or larger. The real moments on plutonium, and their order, may be quite different, or they may vanish.", "r²SCAN puts the filled 5f levels of plutonium too high and the empty ones too low, so the real gap may be much wider than r²SCAN's.", "With spin–orbit coupling a gap in r²SCAN+rVV10 is usually too narrow, so it needn't be nearer the real one than the gap without."], "caution": "Some of these results are doubtful; see the notes after them.", "values": {"magnetic_order": "ferromagnetic", "kind_of_order_is_decided_in_this_method": false, "net_moment_μB_per_formula_unit": 4.0, "magnetisation_T": 0.11, "site_moments_μB": {"Pu": 4.0, "S2": -0.04}, "with_spin_orbit": {"sizes_of_spin_moments_μB": {"Pu": 3.79}, "net_spin_moment_μB_per_formula_unit": 3.86}, "without_it_on_the_same_k_points": {"sizes_of_spin_moments_μB": {"Pu": 4.0}, "net_spin_moment_μB_per_formula_unit": 4.0}, "list_of_orders_from_another_structure_or_filling": [{"order": "spins opposed in 2/3 of the Pu–Pu pairs at 8.06 Å and 1/3 at 8.97 Å", "energy_meV_per_magnetic_atom": -97}, {"order": "spins opposed in 2/3 of the Pu–Pu pairs at 8.06 Å and 2/3 at 8.97 Å", "energy_meV_per_magnetic_atom": -96}, {"order": "spins opposed in none of the Pu–Pu pairs at 8.06 Å and all at 8.97 Å", "energy_meV_per_magnetic_atom": -0.2}, {"order": "parallel spins", "energy_meV_per_magnetic_atom": 0}]}, "structure": {"cell": {"a": 8.03, "c": 23.124}, "sites": [["Rb", "9d", 0.5, 0, 0.5], ["Y", "9e", 0.5, 0, 0], ["Pu", "3a", 0, 0, 0], ["S", "6c", 0, 0, 0.2692], ["S", "18h", 0.1641, 0.8359, 0.0629]], "relaxed_in": "r²SCAN+rVV10", "starting_structure": "a calculated one from the Alexandria database"}, "ground_state": {"method": "r²SCAN+rVV10", "program": "dft", "energy_above_hull_meV_per_atom": 16}, "notes_on_the_results": {"notes": ["By their coarse meshes of k-points, the list's energies can be several meV off.", "The magnetic order is undecided, since the lowest states are too close to rank with confidence. One of them has opposed spins and no net moment, and the values are for another.", "This is the lowest state found from four collinear starts. The list's distances and energies, per Pu, are from rougher runs with fewer k-points, on the structure to which parallel spins first relaxed. With the two compared states relaxed and with the full k-points, the best other state lies 0.4 meV per Pu higher. The gap depends on the order: in r²SCAN+rVV10 and on the same k-points, another state, with opposed spins and no net moment, has a gap that is 0.14 eV wider.", "Parallel spins gain 108 meV per Pu by a distortion that changes the crystal's symmetry, to which an opposed order led, and the comparison allows for that. Much of that gain may come from another filling of the f orbitals, and not from the atoms' moves.", "The list is from before parallel spins gained 108 meV per Pu, so its differences hold much of that gain, and aren't couplings of the spins.", "A run with spin–orbit coupling can settle in several states, so it was started both afresh and from the saved density of a run without the coupling. The start from the density gives the values with the coupling, since it ended 36 meV per Pu atom below the fresh start, which had a gap of 0.95 eV. These starts can't rule out a still lower state. Each run that read the density was on the DFT code, and its time includes a repeat of the run that saved it."]}}